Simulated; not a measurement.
{"formula": "Rb2LiAlSb2", "space_group": "Ibam", "property": "effective masses", "method": {"name": "r²SCAN+rVV10 without spin–orbit coupling or phonons, as the bare bands' conductivity masses, averaged over each edge's carriers at 300 K", "program": "The DFT code and BoltzTraP2 26.3.1", "known_error": "In our tests against HSE06 with spin–orbit coupling, r²SCAN's mean masses were 8% off for the electrons of 12 semiconductors and 13% off for the holes of nine, which were mostly too light."}, "notes": ["A carrier's mass is the harmonic mean over directions.", "The distance to the next band is the least at one k-point, among the states within 0.1 eV of the edge.", "Spin–orbit coupling on its heavy atoms can change the masses markedly.", "Coordinates of k are in the reciprocal axes of the conventional cell.", "The remaining notes are on the crystal's structure and ground state.", "The gap in r²SCAN+rVV10 is typically 20 to 30% too narrow, by our tests.", "With spin–orbit coupling a gap in r²SCAN+rVV10 is usually too narrow, so it needn't be nearer the real one than the gap without."], "structure": {"cell": {"a": 6.831, "b": 16.36, "c": 6.815}, "sites": [["Rb", "8j", 0.2317, 0.172, 0], ["Li", "4a", 0, 0, 0.25], ["Al", "4b", 0.5, 0, 0.25], ["Sb", "8j", 0.2258, 0.4092, 0]], "relaxed_in": "r²SCAN+rVV10", "starting_structure": "a calculated one from the Open Quantum Materials Database"}, "values": {"electron_mass_mₑ": 0.72, "electron_masses_by_direction_mₑ": {"along c": 0.48, "along a": 0.77, "along b": 1.2}, "electron_density_of_states_mass_mₑ": 1.5, "effective_density_of_conduction_states_at_300_K_per_cm3": 4.7e+19, "conduction_bottom_at": "near k = (0, 1, 0.33)", "distance_to_the_next_conduction_band_eV": 0.05, "hole_mass_mₑ": 1.3, "hole_masses_by_direction_mₑ": {"along a": 0.85, "along c": 0.91, "along b": 7.7}, "hole_density_of_states_mass_mₑ": 3.4, "effective_density_of_valence_states_at_300_K_per_cm3": 1.6e+20, "valence_top_at": "zone-boundary point k = (0, 1, 0)", "distance_to_the_next_valence_band_eV": 0.02}, "ground_state": {"method": "r²SCAN+rVV10", "program": "dft", "energy_above_hull_meV_per_atom": 0, "magnetic_order": "none"}, "run_times": {"this_property": ["r²SCAN+rVV10 single point with band energies, 6 runs (12 atoms, 32 k-points): from 7 s (bands at 32 k-points) to 24 s (bands at 320 k-points) on 16 vCPUs, summing to 85 s.", "r²SCAN+rVV10 single point with band energies (12 atoms, 32 k-points, bands at 1 k-point): 10 s on 4 vCPUs (Intel Xeon).", "BoltzTraP2, band interpolation and Boltzmann transport (12 atoms, 5 bands, 708 irreducible k-points): 14 s on 4 vCPUs (AMD EPYC).", "Together these used 24 vCPU-minutes."]}}